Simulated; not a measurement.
{"formula": "SrCa2O3", "space_group": "P-3m1", "property": "point defect", "of": {"defect": "Ca vacancy"}, "method": {"name": "r²SCAN supercell at one k-point, searched from several starting structures in PBEsol, corrected for its size, and set against HSE06's band edges", "program": "VASP 6.6.1, with our DFT code for the band edges and the permittivity, and pydefect 0.10.1 for the correction", "known_error": "This sort of defect wasn't checked systematically, but donors' levels deeper than 0.1 eV were 0.4 eV from measured ones on average, and anion vacancies' 0.6 eV, and localised holes were up to 0.8 eV too deep; formation energies were 0.5 eV off for Schottky and Frenkel pairs, nearly all in halides, and a like calculation of neutral oxygen vacancies was 0.8 eV off."}, "notes": ["Charges from +2 to −2 were calculated, in a supercell of 54 atoms whose images lie 10.4 Å apart. There, at one mean-value k-point, away from Γ, VASP relaxed 33 defect structures with PBEsol, and then, with r²SCAN, the best at each charge that the defect held. A relaxation stops, often at its first step in the second functional, once it is predicted to gain under 4 meV more in the first or 8 meV in the second, and that gain is counted. One that runs out of steps may have up to 50 meV left. The size correction (after Kumagai and Oba) uses a static permittivity of 15.2 to 15.3 by axis.", "At a charge of 0 or above, the vacancy's holes can bond the anions around it in many ways. So further starting structures brought those anions together, or moved one towards the empty site. The most promising new structures, if any, were also relaxed in r²SCAN, and count where it finds them clearly lower. A still lower one isn't ruled out.", "The remaining notes are on the crystal's structure and ground state.", "The gap in r²SCAN is typically 20 to 30% too narrow, by our tests."], "caution": "Some of these results are doubtful; see the notes after them.", "values": {"host_band_gap_eV": 5.0, "stable_charges": null, "transition_levels": [{"charges": "0/-1", "above_valence_band_eV": null, "below_conduction_band_eV": null}, {"charges": "-1/-2", "above_valence_band_eV": 1.45, "below_conduction_band_eV": 3.56, "kind": "hole localised at the defect"}], "formation_energy_with_fermi_level_at_valence_band_top_eV": {"+1": 3.89, "0": null, "-1": 4.38, "-2": 5.83}, "formation_energy_with_fermi_level_in_mid_gap_eV": 0.83, "growth_for_these_energies": {"favours_the_defect": "most", "chemical_potentials_from_elements_at_0_K_eV": {"Ca": -5.34}, "in_equilibrium_with": ["the phases into which the crystal would decompose, in its place", "O₂ gas at 1000 K and 1 bar", "solid CaO from the Materials Project"]}, "opposite_growth": {"chemical_potentials_from_elements_at_0_K_eV": {"Ca": -0.49}, "in_equilibrium_with": ["the phases into which the crystal would decompose, in its place", "elemental Sr", "solid CaO from the Materials Project", "solid SrO from the Materials Project"], "adds_to_formation_energy_eV": 4.85}, "unpaired_electrons": {"-1": 1, "-2": 0}, "capture_of_a_carrier": {"charge_before": -1, "captures": "electron", "zero_phonon_line_eV": 3.56, "relaxation_energy_eV": 0.98, "mean_phonon_energy_meV": 48, "huang_rhys_factor": 20.4, "classical_barrier_to_nonradiative_capture_eV": 1.7, "emission_peak_if_radiative_eV": 2.58, "emission_width_at_300_K_eV": 0.6}}, "structure": {"cell": {"a": 3.474, "c": 8.536}, "sites": [["Sr", "1a", 0, 0, 0], ["Ca", "2d", "1/3", "2/3", 0.3401], ["O", "1b", 0, 0, 0.5], ["O", "2d", "1/3", "2/3", 0.8198]], "relaxed_in": "r²SCAN", "starting_structure": "a calculated one from the Open Quantum Materials Database"}, "ground_state": {"method": "r²SCAN", "program": "our DFT code", "energy_above_hull_meV_per_atom": 25, "magnetic_order": "none"}, "notes_on_the_results": {"notes": ["Aligned by the mean electrostatic potential, HSE06's valence-band top lies 0.73 eV below r²SCAN's, and its conduction-band bottom 0.35 eV above r²SCAN's, whose gap is 3.92 eV with the supercell's settings. Unless it is said below, a deep level stays put while those edges move, so its depth changes by that edge's shift.", "The level (0/−1) isn't given: a further hole may well be held like the one before it, but this method can't show how deeply. At the level (−1/−2) the hole is localised on a single O (one with 5 Ca neighbours). Its energy is taken from the orbital that it empties, in the distorted cell with that orbital filled, since r²SCAN would spread it out, and moves with the valence-band top from r²SCAN to HSE06.", "At a charge of −2, its 6 nearest O (at first 2.43 Å away) move about 0.2 Å outwards. At a charge of +1, with one unpaired electron and 62% of the atoms' spin on two O, one O atom nearby moves 2.2 Å, into the empty site, and then has 1 O at 1.44 Å. At a charge of −1 the defect has the localised hole. 80% of its orbital is on one O. The O's 5 bonds to Ca, of 2.27 to 2.39 Å, lengthen by between 0.10 and 0.13 Å.", "These energies put the crystal 25 meV per atom above its competing phases of other formulas, which is within the functional's error, so it is taken as level with them, which narrows the chemical potentials' range or fixes them.", "At a charge of −1 the defect can capture an electron from the conduction-band bottom, which frees 3.56 eV. The atoms then move, by 1.7 amu^½ Å in mass-weighted distance, and give 0.98 eV to phonons, so the emission peaks at 2.58 eV. Of that relaxation, 0.42 eV is the correction for the cell's size, mostly for the ions' polarisation beyond it. The motion and its forces are only those within the cell. By the forces that set off that motion, the phonons' mean energy is 48 meV, and so the Huang–Rhys factor is 20. That makes the band 0.51 eV wide at half its height in the cold, and 0.60 eV at 300 K. The two states' parabolas cross 1.7 eV up, which is the classical barrier to capture without light. Any error in HSE06's gap passes into these energies. Stiff modes rule the phonons' mean energy, so the Huang–Rhys factor is a lower bound. In our tests in GaN, this method's emission peaks were 0.15 to 0.9 eV too low.", "These further numbers aren't settled. A state at a charge of +2 isn't counted, since this method can't put a further, loosely held hole on the same footing as the trapped first one. If it is counted, then by r²SCAN's own states, at +2, +1, 0, −1 and −2, without the trapped one, (0/−1) lies 0.15 eV inside the valence band, (+2/+1) lies 0.37 eV above the valence-band top and (+1/−1) lies 0.40 eV above the valence-band top.", "With the Fermi level at the valence-band top, Sr on Ca's site and a distant vacancy of Sr together cost 0.8 eV less, so there this vacancy may turn into such a pair. By this method a hole also traps itself in the perfect crystal, by perhaps 0.26 eV, so no more than the rest of its depth binds it to the defect. Whether a charge more positive than 0 is stable isn't known, since that turns on an energy that this method can't give.", "These numbers aren't settled, and are only for information. The charges that came out stable are +1, −1 and −2. With the Fermi level at the valence-band top, the formation energy came out at 4.32 eV or less at a charge of 0. A bound isn't a run's energy, but that of the next charge with a weakly bound carrier added. Counted from the valence-band top, the runs put the level (+1/−1) at 0.24 eV.", "O₂ is taken as no richer than at 1000 K and 1 bar, and all else is at 0 K. With the Fermi level less than 2.09 eV below the conduction-band bottom its energy is below zero, so it would form until it had pushed the Fermi level back.", "Only the nearest neighbours are listed, so longer bonds may be left out. HSE06 often makes so wide a gap too narrow, by a few tenths of an eV or, in the widest, by over 2 eV, so levels may lie further from one edge or both than is given, and one just inside the true gap may be missed. The edges' error also passes into the formation energies of charged states, and of those with a shallow or localised carrier."]}, "run_times": {"this_property": ["Our DFT code, r²SCAN single point (6 atoms, 144 k-points): 4 s on 4 vCPUs (AMD EPYC).", "Our DFT code, HSE06 single point with band energies (6 atoms, 81 k-points, bands at 1 k-point): 15 s on 16 vCPUs (AMD EPYC).", "Our DFT code, r²SCAN single point with band energies (6 atoms, 243 k-points, bands at 4 k-points): 5 s on 4 vCPUs (AMD EPYC).", "Our DFT code, r²SCAN DFPT Γ-point phonons, permittivity and Born charges with their ground state (6 atoms, 144 k-points, further k-points of its own for the field's response): 31 s on 4 vCPUs (AMD EPYC).", "pydefect, finite-size charge corrections, 34 runs: 2 to 3 s each on 4 vCPUs (AMD EPYC), summing to 92 s.", "Its runs, timed or not, include those on the perfect crystal, and any on an element, but not those behind its hull of competing phases."]}}